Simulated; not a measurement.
{"material": "amorphous SiO₂/largely crystalline HfO₂ with an oxide layer of 50% Be and 50% Y", "family": "dipole layers between amorphous silica and largely crystalline hafnia", "design": {"dopant": "Be", "codopant": "Y", "share": 50}, "added_cations_1e14_per_cm2": {"Be": 3.63, "Y": 3.63}, "method": "Learned potentials made this structure. NEP89 quenched the two films, and PET-MAD relaxed them, and then, with every mass set to 25 u, melted the middle of the stack at 5000 K, held it at 3200 K for 4.5 ps, cooled it to 1400 K in 9 ps and then to 100 K, and relaxed it. r²SCAN at 500 eV (PAW, Γ point, dipole correction) then relaxed it for up to 12 steps, towards 0.12 eV/Å. Atoms tagged 0 stayed where the potentials put them, and those tagged 2 moved as one body. The undoped stacks' and crystalline oxides' values were calculated beforehand in the DFT code, with the same PAW files. A threshold shift is the vacuum step of a blank, which is the same stack with a layer of HfO₂, less this stack's.", "check_against_measurements": "This method missed its check: for six elements, differences between mean shifts were 0.32 V off, where 0.25 was allowed and predicting no change gives 0.44. That supports a large change's direction, and not its size. The other quantities are unchecked. No measured shift was compared for Be. Measured with Y alone, in other stacks: −0.14 V for 0.1 nm of its oxide, and −0.22 V for 0.7 nm (Zheng et al., IEEE Transactions on Electron Devices, 2022).", "limits": "There is no silicon channel, gate metal or fixed charge, and the layer was put at the interface by hand. The potentials have no explicit long-range electrostatics. PET-MAD's energies favour large dipoles more than r²SCAN's do, so it probably exaggerates differences between layers. The slab's free faces can set its gap. The melt's height is fixed by an assumed volume for each oxide, which the added thickness mostly repeats.", "note": "This is one small glass. Its step scatters from glass to glass by 0.6 to 1.2 V, depending on the layer, so only the mean of many is a prediction. A state's shares are as the DFT code divides it among the atoms, and another division would give other shares.", "zero_of_the_shifts": "The blank only adds HfO₂ to HfO₂, which should shift nothing, yet its vacuum step lies 0.26 ± 0.05 V from that of the stack with no layer, for an unknown cause. So the zero of these shifts is unsure by about that much, and those from the blank were mostly more negative than the measured ones. This layer's mean shift is negative from the blank and positive from the stack with no layer, so the calculation doesn't show which way it moves a threshold.", "threshold_shift_of_all_cells_V": {"mean": -0.148, "standard_error": 0.07, "cells": 128, "mean_from_the_stack_with_no_layer": 0.117}, "r2SCAN": {"vacuum_step_hafnia_less_silica_eV": -0.901, "slab_gap_eV": 4.285, "highest_filled_state_shares": {"O": 0.95, "Si": 0.0, "Hf": 0.05, "Be": 0.0, "Y": 0.0}, "lowest_empty_state_shares": {"O": 0.39, "Si": 0.0, "Hf": 0.6, "Be": 0.0, "Y": 0.0}, "threshold_shift_V": -0.075, "largest_force_left_eV_per_angstrom": 0.112, "dopants": {"Be": {"effective_coordination_number": 2.97, "oxygen_bond_angstrom": 1.552, "share_of_its_oxygens_on_Si": 0.18, "share_of_its_oxygens_on_Hf": 0.64}, "Y": {"effective_coordination_number": 4.57, "oxygen_bond_angstrom": 2.228, "share_of_its_oxygens_on_Si": 0.29, "share_of_its_oxygens_on_Hf": 0.59}}, "Si_O_Si_bridges": 45, "oxygens_on_one_Si": 6, "O_O_bonds": 0}, "structure_from_the_learned_potentials": {"cell_angstrom": [10.5, 10.5, 29.0], "elements": "O O O O O O Si O Si Si Si O O O O O Si Si Si O O O O O O Si Si Si O O O Si O O O O Si O O O O Si O O O O Si Si O O Si Si O O Si O O O O O Si Si Si Si O O O Si O O O Si O O Hf O O Hf O Hf O O O Hf O Hf O O O O Hf O Hf Hf Hf Hf O O O O O O Hf O O O Hf O Hf O O O O Hf O O Hf Hf O O O Hf O O Hf O Hf O O O Hf Hf O O O Hf Hf O O O O Hf O O O Be O O O Be O Be Be Y O O Y O Y Y O O", "tags": "101110011011010001010010011000100001011110010000100011110011111001010101211122122221221112212111211211222111121122221212211221122111221221112221111111111111111111", "positions_angstrom": [[7.791, 2.677, 10.02], [5.072, 6.774, 6.722], [5.419, 4.126, 9.948], [6.989, 4.104, 12.133], [0.182, 7.482, 11.796], [7.881, 7.636, 6.385], [1.552, 8.604, 6.727], [7.718, 8.446, 11.121], [3.983, 4.876, 9.989], [4.148, 9.952, 6.56], [4.871, 0.799, 11.796], [3.894, 6.108, 11.018], [2.979, 3.093, 6.629], [1.919, 2.506, 12.793], [3.766, 5.393, 8.452], [9.77, 1.144, 8.817], [4.413, 2.364, 6.861], [7.534, 9.995, 11.547], [8.202, 1.289, 9.22], [2.854, 3.924, 10.769], [1.189, 4.68, 8.211], [5.832, 3.13, 6.553], [1.968, 0.211, 14.394], [2.469, 7.542, 7.592], [9.342, 5.638, 5.664], [10.207, 5.898, 11.764], [2.685, 1.536, 13.876], [9.357, 4.074, 6.11], [6.7, 7.83, 8.576], [0.802, 9.751, 7.591], [1.256, 6.83, 9.701], [0.252, 5.694, 9.072], [4.373, 0.968, 6.012], [9.897, 6.681, 8.072], [2.63, 5.498, 6.129], [6.932, 6.167, 10.68], [3.447, 0.871, 9.014], [5.675, 2.131, 11.51], [0.546, 9.617, 10.059], [3.112, 4.779, 13.448], [8.852, 5.826, 12.581], [7.42, 2.819, 6.833], [1.883, 1.278, 8.831], [3.734, 7.597, 13.14], [0.444, 3.66, 6.023], [4.423, 2.023, 8.449], [1.805, 4.212, 6.754], [0.62, 0.262, 8.83], [6.007, 10.202, 12.138], [3.784, 10.035, 8.152], [9.432, 7.019, 6.532], [6.34, 7.835, 6.999], [4.143, 1.07, 13.238], [9.893, 5.184, 10.312], [6.62, 7.674, 10.198], [2.612, 8.513, 11.069], [8.34, 2.939, 5.424], [7.462, 1.465, 7.766], [5.17, 8.219, 10.702], [3.824, 0.574, 10.58], [2.213, 4.037, 12.282], [7.275, 5.7, 12.22], [3.899, 7.64, 11.517], [3.541, 6.37, 7.177], [8.438, 3.956, 7.509], [7.547, 0.11, 10.033], [2.795, 9.296, 5.855], [6.515, 3.294, 10.817], [5.598, 9.187, 6.435], [8.624, 0.076, 12.533], [0.24, 7.899, 5.988], [1.106, 8.174, 10.611], [7.845, 3.083, 21.557], [8.81, 3.186, 17.624], [2.579, 6.564, 19.536], [9.111, 4.538, 19.869], [7.844, 10.084, 21.558], [4.006, 1.329, 22.055], [6.626, 1.35, 18.976], [1.341, 6.578, 23.15], [7.888, 1.331, 23.515], [10.373, 6.58, 21.756], [10.372, 3.08, 21.758], [7.574, 3.192, 19.423], [2.635, 4.829, 23.526], [1.341, 3.078, 23.15], [3.9, 8.291, 19.866], [1.33, 5.019, 19.492], [0.848, 2.771, 18.572], [7.888, 4.831, 23.513], [6.595, 3.078, 23.144], [3.28, 3.759, 17.594], [9.258, 4.83, 22.042], [2.609, 3.218, 19.418], [10.295, 4.615, 18.302], [7.717, 10.12, 19.465], [0.195, 1.329, 23.57], [4.753, 4.779, 15.702], [1.375, 8.17, 19.443], [5.449, 1.328, 23.576], [9.965, 1.596, 16.072], [4.989, 8.671, 15.825], [1.341, 10.078, 23.15], [0.194, 4.83, 23.572], [2.595, 6.582, 21.568], [3.843, 4.833, 19.902], [10.07, 1.322, 18.048], [9.042, 1.372, 19.855], [0.236, 6.633, 15.807], [10.371, 10.078, 21.759], [6.362, 4.644, 19.382], [6.128, 6.588, 17.256], [5.119, 10.079, 21.763], [6.595, 6.578, 23.143], [2.636, 1.332, 23.527], [5.448, 8.328, 23.575], [4.888, 8.133, 17.824], [9.258, 1.329, 22.042], [3.411, 1.346, 19.759], [2.593, 3.083, 21.567], [7.846, 6.583, 21.557], [5.121, 4.9, 17.863], [2.256, 6.571, 15.031], [2.636, 8.331, 23.524], [4.008, 8.328, 22.053], [0.707, 8.524, 16.323], [10.293, 8.598, 18.295], [5.448, 4.829, 23.575], [7.887, 8.33, 23.512], [7.766, 2.287, 15.019], [2.657, 9.955, 19.381], [2.799, 4.431, 15.707], [0.194, 8.328, 23.572], [5.119, 3.079, 21.763], [6.419, 6.403, 13.349], [6.595, 10.078, 23.145], [9.259, 8.329, 22.042], [10.096, 6.597, 17.771], [3.295, 9.478, 17.556], [6.282, 9.112, 18.708], [5.12, 6.578, 21.761], [4.006, 4.828, 22.054], [2.593, 10.085, 21.568], [3.576, 6.492, 17.803], [3.162, 2.547, 15.079], [5.948, 1.588, 17.607], [0.854, 4.936, 12.392], [0.899, 10.448, 18.554], [6.006, 3.116, 17.284], [8.768, 2.604, 16.112], [8.982, 6.784, 15.148], [3.112, 6.342, 13.74], [5.966, 9.932, 15.762], [6.887, 7.266, 15.217], [7.302, 9.47, 15.18], [9.076, 8.57, 19.878], [5.629, 2.715, 15.149], [0.796, 4.713, 16.354], [8.813, 0.335, 14.626], [2.732, 8.955, 15.412], [5.599, 0.807, 16.323], [8.912, 10.094, 17.766]]}, "structure_after_r2SCAN": {"cell_angstrom": [10.5, 10.5, 29.0], "elements": "O O O O O O Si O Si Si Si O O O O O Si Si Si O O O O O O Si Si Si O O O Si O O O O Si O O O O Si O O O O Si Si O O Si Si O O Si O O O O O Si Si Si Si O O O Si O O O Si O O Hf O O Hf O Hf O O O Hf O Hf O O O O Hf O Hf Hf Hf Hf O O O O O O Hf O O O Hf O Hf O O O O Hf O O Hf Hf O O O Hf O O Hf O Hf O O O Hf Hf O O O Hf Hf O O O O Hf O O O Be O O O Be O Be Be Y O O Y O Y Y O O", "tags": "101110011011010001010010011000100001011110010000100011110011111001010101211122122221221112212111211211222111121122221212211221122111221221112221111111111111111111", "positions_angstrom": [[7.812, 2.666, 10.031], [5.072, 6.774, 6.722], [5.464, 4.144, 9.912], [6.995, 4.098, 12.125], [0.223, 7.469, 11.804], [7.881, 7.636, 6.385], [1.552, 8.604, 6.727], [7.784, 8.444, 11.1], [4.019, 4.874, 9.975], [4.148, 9.952, 6.56], [4.91, 0.782, 11.762], [3.933, 6.113, 10.992], [2.979, 3.093, 6.629], [2.001, 2.503, 12.784], [3.766, 5.393, 8.452], [9.77, 1.144, 8.817], [4.413, 2.364, 6.861], [7.584, 10.001, 11.492], [8.202, 1.289, 9.22], [2.899, 3.913, 10.737], [1.189, 4.68, 8.211], [5.832, 3.13, 6.553], [2.053, 0.194, 14.358], [2.469, 7.542, 7.592], [9.342, 5.638, 5.664], [10.27, 5.875, 11.778], [2.775, 1.522, 13.859], [9.357, 4.074, 6.11], [6.7, 7.83, 8.576], [0.802, 9.751, 7.591], [1.258, 6.835, 9.683], [0.252, 5.694, 9.072], [4.373, 0.968, 6.012], [9.897, 6.681, 8.072], [2.63, 5.498, 6.129], [7.011, 6.16, 10.656], [3.447, 0.871, 9.014], [5.666, 2.141, 11.474], [0.567, 9.616, 10.058], [3.26, 4.762, 13.372], [8.91, 5.754, 12.577], [7.42, 2.819, 6.833], [1.883, 1.278, 8.831], [3.826, 7.623, 13.099], [0.444, 3.66, 6.023], [4.423, 2.023, 8.449], [1.805, 4.212, 6.754], [0.62, 0.262, 8.83], [6.068, 10.208, 12.093], [3.784, 10.035, 8.152], [9.432, 7.019, 6.532], [6.34, 7.835, 6.999], [4.204, 1.014, 13.206], [9.937, 5.165, 10.327], [6.678, 7.666, 10.193], [2.648, 8.497, 11.03], [8.34, 2.939, 5.424], [7.462, 1.465, 7.766], [5.227, 8.215, 10.681], [3.838, 0.556, 10.567], [2.296, 4.028, 12.266], [7.334, 5.686, 12.199], [3.949, 7.647, 11.48], [3.541, 6.37, 7.177], [8.438, 3.956, 7.509], [7.525, 0.083, 9.966], [2.795, 9.296, 5.855], [6.528, 3.296, 10.803], [5.598, 9.187, 6.435], [8.697, 0.157, 12.396], [0.24, 7.899, 5.988], [1.13, 8.17, 10.605], [8.13, 3.063, 21.436], [9.061, 3.183, 17.515], [2.839, 6.546, 19.427], [9.377, 4.512, 19.762], [8.129, 10.064, 21.436], [4.291, 1.31, 21.933], [6.874, 1.331, 18.899], [1.626, 6.559, 23.028], [8.173, 1.312, 23.393], [10.658, 6.561, 21.634], [10.657, 3.06, 21.636], [7.834, 3.178, 19.314], [2.92, 4.809, 23.404], [1.626, 3.059, 23.029], [4.179, 8.266, 19.737], [1.599, 4.997, 19.386], [1.113, 2.747, 18.455], [8.173, 4.811, 23.391], [6.88, 3.058, 23.023], [3.54, 3.734, 17.504], [9.543, 4.81, 21.92], [2.862, 3.193, 19.312], [10.558, 4.592, 18.209], [7.99, 10.103, 19.343], [0.48, 1.309, 23.449], [4.979, 4.735, 15.594], [1.647, 8.161, 19.346], [5.734, 1.308, 23.454], [10.19, 1.6, 15.94], [5.252, 8.668, 15.723], [1.626, 10.058, 23.029], [0.479, 4.81, 23.45], [2.88, 6.563, 21.447], [4.118, 4.816, 19.779], [10.335, 1.305, 17.914], [9.319, 1.354, 19.723], [0.458, 6.611, 15.725], [10.656, 10.059, 21.637], [6.641, 4.643, 19.285], [6.381, 6.565, 17.142], [5.404, 10.059, 21.641], [6.88, 6.558, 23.022], [2.92, 1.312, 23.405], [5.733, 8.308, 23.454], [5.144, 8.113, 17.718], [9.543, 1.31, 21.921], [3.674, 1.324, 19.637], [2.878, 3.064, 21.446], [8.131, 6.563, 21.436], [5.384, 4.884, 17.78], [2.491, 6.536, 14.998], [2.921, 8.312, 23.402], [4.292, 8.309, 21.931], [0.958, 8.495, 16.223], [10.569, 8.588, 18.195], [5.733, 4.809, 23.454], [8.172, 8.311, 23.39], [7.982, 2.341, 14.925], [2.92, 9.94, 19.259], [3.018, 4.426, 15.661], [0.479, 8.308, 23.451], [5.404, 3.059, 21.641], [6.493, 6.427, 13.308], [6.88, 10.058, 23.023], [9.544, 8.309, 21.92], [10.37, 6.58, 17.685], [3.54, 9.442, 17.438], [6.56, 9.104, 18.552], [5.404, 6.558, 21.639], [4.291, 4.809, 21.932], [2.878, 10.065, 21.446], [3.82, 6.465, 17.685], [3.31, 2.528, 15.03], [6.192, 1.574, 17.534], [0.948, 4.942, 12.391], [1.172, 10.438, 18.429], [6.25, 3.098, 17.209], [9.014, 2.626, 16.005], [9.217, 6.8, 15.048], [3.31, 6.314, 13.698], [6.214, 9.936, 15.675], [7.126, 7.3, 15.132], [7.553, 9.503, 15.071], [9.349, 8.557, 19.765], [5.84, 2.703, 15.084], [1.001, 4.675, 16.248], [9.018, 0.397, 14.484], [2.962, 8.937, 15.311], [5.836, 0.798, 16.25], [9.184, 10.073, 17.653]]}, "run_times": ["melt and quench of 2 cells with the learned potential PET-MAD, 64 runs (162 atoms): 2,547 to 5,842 s each on 4 vCPUs (AMD EPYC, Intel Xeon).", "r²SCAN relaxation, 128 runs (162 atoms): 96 to 943 s each on 16 vCPUs (AMD EPYC, Intel Xeon).", "HSE06 single point, 4 runs (162 atoms): 410 to 901 s each on 16 vCPUs (AMD EPYC, Intel Xeon)."]}